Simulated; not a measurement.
{"formula": "K3Pu3TeS8", "space_group": "R-3m", "property": "refractive index and optical absorption", "method": {"name": "r²SCAN+rVV10 by independent particles, moved to HSE06's gap, without excitons, local fields, phonons or spin–orbit coupling", "program": "dft", "known_error": "We have no test on magnets, and in our tests on 54 other crystals with direct gaps over 1.2 eV, it missed the refractive index measured below the gap by 3% on average."}, "notes": ["Spin–orbit coupling, which is left out, splits a partly filled f shell, and may change the gap and this spectrum markedly.", "The onsets share the error of HSE06's gap. We have no test on such magnets, and in our tests on four magnetic dioxides of actinides HSE06 missed the measured gap by 0.3 eV on average.", "Coordinates of k are in the reciprocal axes of the conventional cell.", "The remaining notes are on the crystal's structure and ground state.", "A partly filled 5f shell has several states in r²SCAN, and a calculation can end in one that is up to 0.1 eV per atom above the lowest, with another gap and another ranking of the magnetic orders.", "r²SCAN puts the filled 5f levels of plutonium too high and the empty ones too low, so the real gap may be much wider than r²SCAN's.", "With spin–orbit coupling a gap in r²SCAN+rVV10 is usually too narrow, so it needn't be nearer the real one than the gap without.", "r²SCAN+rVV10 can choose the wrong magnetic order, or give one to a crystal that really has none."], "caution": "Some of these results are doubtful; see the notes after them.", "values": {"refractive_index_at_long_wavelengths": 2.41, "electronic_permittivity": 5.83, "refractive_index_at_589_nm": 2.77, "refractive_index_at_589_nm_by_polarisation": {"across c": 3.02, "along c": 2.26}, "birefringence_at_long_wavelengths": 0.38, "birefringence_at_589_nm": 0.757, "abbe_number": null, "onset_of_direct_absorption_at_1_per_μm_eV": 2.17, "onset_above_band_gap_eV": 0.11, "onset_of_direct_absorption_at_10_per_μm_eV": 2.67, "direct_absorption_at_589_nm_per_μm": 0, "efficiency_of_an_ideal_solar_cell_0.5_μm_thick_by_direct_absorption_percent": 17.9}, "structure": {"cell": {"a": 8.156, "c": 21.945}, "sites": [["K", "9d", 0.5, 0, 0.5], ["Pu", "9e", 0.5, 0, 0], ["Te", "3a", 0, 0, 0], ["S", "6c", 0, 0, 0.2646], ["S", "18h", 0.1601, 0.8399, 0.0661]], "relaxed_in": "r²SCAN+rVV10", "starting_structure": "a calculated one from the Alexandria database"}, "ground_state": {"method": "r²SCAN+rVV10", "program": "dft", "energy_above_hull_meV_per_atom": 43, "magnetic_order": "ferromagnetic", "kind_of_order_is_decided_in_this_method": false}, "notes_on_the_results": {"notes": ["Every transition is moved up by 1.40 eV, which makes the least direct gap 2.17 eV, as in HSE06. The band gap in HSE06 is 2.06 eV, and without phonons nothing is absorbed between the two.", "The transition across r²SCAN+rVV10's least direct gap, at a point near k = (0.37, 0, 0.2), is weak: its Kane energy 2|p|²/m is 0.02 eV, as a mean over polarisations (0.02 across c and 0.00 along c). That is summed over the 2 transitions within about 0.03 eV of the lowest. The first transition at that point whose mean Kane energy is 1 eV or more lies 1.88 eV higher.", "Some polarisation reaches 1 per μm at 2.17 eV, and at 2.62 eV all of them do, a spread of 0.46 eV. By axis, it is first reached at 2.17 eV across c and 2.62 eV along c.", "Up to 9 eV, the mean ε₂, smoothed by 0.1 eV, has peaks of 1.4 at 2.3 eV, 4.8 at 3.1 eV, 6.4 at 5.0 eV and 8.3 at 5.7 eV.", "The mean index rises by 0.1307 from 656 to 486 nm, for an Abbe number of 13.6, which doesn't count, since the crystal absorbs at or near those wavelengths.", "The mean indices, the absorption, its onsets and the efficiency are from n and k averaged over the three principal polarisations, whose permittivities are the eigenvalues of the complex tensor. The electronic permittivity is the mean of those eigenvalues in the static limit, and so needn't be the mean index squared.", "Sunlight (AM1.5G) offers 13.4 mA/cm² above the band gap of 2.06 eV, of which a film 500 nm thick on a mirror, with no reflection at its front, absorbs 11.1 by direct transitions. With only the radiative loss of a perfect absorber with that gap, a film's efficiency would be 17.9%. That is as uncertain as the absorption near the edge.", "The shift exceeds the gap that it corrects, so the strength of the absorption near the edge is uncertain. Where that absorption is strong, the index is uncertain too, even at long wavelengths. In a magnet one shift for all transitions is crude, and those within an ion's own shell, which colour many such crystals, are missing. With Pu, spin–orbit coupling could lower the edge by anything from almost nothing to about 1.2 eV, and no value from this spectrum is corrected for that. If p, d or f levels of Pu and Te form a band edge, spin–orbit coupling mixes them, which can brighten a weak or forbidden transition, though not one that parity forbids, and can shrink the spread between polarisations. r²SCAN+rVV10 misplaces the f levels of Pu, so the transitions from or to them are unreliable.", "The remaining notes are on the crystal's structure and ground state.", "The ground state's moments on plutonium are the spins alone, without the orbital moments that spin–orbit coupling brings. The real moments on plutonium, and their order, may be quite different, or they may vanish.", "The magnetic order is undecided, since the lowest states are too close to rank with confidence."]}, "run_times": {"this_property": ["HSE06 single point with band energies, 2 runs (15 atoms, 16 k-points, bands at 5 k-points, spin-polarised): 4.2 to 6.1 min each on 16 vCPUs (Intel Xeon).", "PBEsol+U single point, 2 runs (15 atoms, 9 k-points, spin-polarised): 18 to 37 s each on 4 vCPUs (Intel Xeon).", "PBEsol+U search for the lowest filling of the orbitals (15 atoms, 9 k-points, spin-polarised, light settings): 1.7 min on 4 vCPUs (Intel Xeon).", "r²SCAN+rVV10 single point with independent-particle optics, 2 runs (15 atoms, 98 k-points, spin-polarised): 72 s (1 k-point for the optics, 60 empty bands) and 6.1 min (111 empty bands, k·p interpolation between the k-points) on 16 vCPUs (Intel Xeon).", "Together these used 4.9 vCPU-hours."]}}